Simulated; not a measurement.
{"formula": "GdHBrF", "space_group": "R-3m", "property": "relaxed structure and formation energy", "method": {"name": "r²SCAN+rVV10", "program": "dft", "known_error": "On layered crystals in our tests, it missed measured formation enthalpies by 0.08 eV per atom and volumes by 1.9% on average. Its competing phases and elements may have used any of our builds. Put on one zero, their energies agreed within 0.13 meV per atom in nine of ten, but about one magnetic run in fifty ended in another state."}, "notes": ["A learned potential took the relaxation's first steps, and DFT finished it. No distortion of lower symmetry was looked for, except any that an order of spins or orbitals brings, so the crystal may be unstable against one.", "The hull is built from a list of measured and predicted phases of these elements, in the same method. Most of those were relaxed by a learned potential and then loosely by DFT, which in a few left the potential's cell as it was.", "The formation energy leaves out zero-point energy, which matters with so much hydrogen.", "Our list of phases has no other structure of this formula, so none was compared.", "Its gap is called direct or indirect in the zone of the magnetic cell, which is 4 times as large as the crystal's primitive cell and folds its bands.", "The gap of a halide in r²SCAN+rVV10 is typically 25 to 35% too narrow, by our tests.", "r²SCAN+rVV10 can choose the wrong magnetic order, or give one to a crystal that really has none."], "values": {"formation_energy_eV_per_atom": -2.442, "energy_above_hull_meV_per_atom": 38, "cohesive_energy_eV_per_atom": 4.69, "band_gap_eV": 3.56, "gap_is_direct": true, "least_direct_gap_eV": 3.56, "density_g_per_cm3": 6.32, "volume_Å3_per_atom": 16.88, "magnetic_order": "antiferromagnetic", "kind_of_order_is_decided_in_this_method": true, "net_moment_μB_per_formula_unit": 0.0, "dimensions_of_bonding": 2, "is_polar": false, "nearest_neighbours_Å": {"Gd–H": 2.22, "Gd–F": 2.37, "Gd–Br": 2.96}, "neighbours": {"Gd": "3 H at 2.22 Å, 4 F (1 at 2.37 and 3 at 2.48 Å) and 3 Br at 2.96 Å", "H": "3 Gd at 2.22 Å", "Br": "3 Gd at 2.96 Å", "F": "4 Gd (1 at 2.37 and 3 at 2.48 Å)"}, "shortest_distances_of_other_pairs_Å": {"Gd–Gd": 3.84}, "lowest_mixture_of_other_formulas": [{"formula": "GdF3", "space_group": "Pnma", "share_of_atoms": 0.333, "formation_energy_eV_per_atom": -4.467, "structure_is_by_analogy": true}, {"formula": "GdH2Br", "space_group": "R-3m", "share_of_atoms": 0.333, "formation_energy_eV_per_atom": -1.236, "structure_is_by_analogy": true}, {"formula": "GdHBr2", "space_group": "P6_3/mmc", "share_of_atoms": 0.333, "formation_energy_eV_per_atom": -1.738, "structure_is_by_analogy": true}], "energy_above_that_mixture_meV_per_atom": 38}, "structure": {"cell": {"a": 3.838, "c": 31.765}, "sites": [["Gd", "6c", 0, 0, 0.1119], ["H", "6c", 0, 0, 0.4469], ["Br", "6c", 0, 0, 0.2834], ["F", "6c", 0, 0, 0.1865]], "relaxed_in": "r²SCAN+rVV10", "before_relaxation": {"source": "a calculated one, made by putting other elements into a structure from the Materials Project or the Crystallography Open Database and relaxing it with the learned potential PET-OMat", "space_group": "R-3m", "cell": {"a": 3.879, "c": 33.685}, "sites": [["Gd", "6c", 0, 0, 0.1139], ["H", "6c", 0, 0, 0.4476], ["Br", "6c", 0, 0, 0.278], ["F", "6c", 0, 0, 0.186]]}}, "notes_on_the_results": {"notes": ["Through its 3 H, 3 Br and 4 F, Gd shares faces with 6 Gd, and edges with 3 Gd.", "The strongest bonds, judged by their lengths, form layers, and the shortest contact between those is Br–Br at 3.87 Å.", "The formation energy is relative to ferromagnetic hcp Gd, H₂ molecules, solid Br₂ and F₂ molecules."]}, "run_times": {"relaxation_and_ground_state": ["r²SCAN+rVV10 single point, 7 runs (spin-polarised): from 9 s (8 atoms, 128 k-points, light settings) to 22 s (8 atoms, 100 k-points) on 4 vCPUs, summing to 1.9 min.", "r²SCAN+rVV10 single point, 5 runs (spin-polarised, light settings): from 5 s (16 atoms, 50 k-points) to 31 s (32 atoms, 32 k-points) on 16 vCPUs (AMD EPYC), summing to 58 s.", "r²SCAN+rVV10 relaxation, 2 runs (8 atoms, spin-polarised): 17 s (100 k-points, 8 steps) and 18 s (512 k-points, 2 steps) on 4 vCPUs (Intel Xeon 6975P-C).", "r²SCAN+rVV10 relaxation (8 atoms, 432 k-points, spin-polarised, 2 steps): 3 s on one H100 GPU.", "r²SCAN+rVV10 relaxation, 2 runs (spin-polarised, 2 steps): 10 s (16 atoms, 256 k-points) and 27 s (32 atoms, 128 k-points) on 16 vCPUs.", "r²SCAN+rVV10 single point with band energies (32 atoms, 128 k-points, bands at 61 k-points, spin-polarised): 42 s on 16 vCPUs (AMD EPYC 9R45).", "r²SCAN+rVV10 single point with band energies (32 atoms, 128 k-points, bands at 11 k-points, spin-polarised): 4 s on one H100 GPU.", "Together these used 46 vCPU-minutes and 7 s of an H100."]}}